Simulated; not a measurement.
{"formula": "C12H30O24Sm2", "space_group": "P-1", "property": "electric field gradients and quadrupole couplings", "method": {"name": "r²SCAN+rVV10", "program": "our DFT code", "known_error": "In our tests on 74 crystals, 83 quadrupole couplings of various elements lay typically 10% from the measured ones, and within 25% four times in five, though small ones can be far off."}, "notes": ["The gradients are for atoms at rest. Vzz is the tensor's principal value of largest size. A coupling is the size of eQVzz/h, for the isotope's tabulated quadrupole moment Q (Stone, IAEA, INDC(NDS)-0833, 2021). A site's number counts its element's sites in the structure's order.", "Our tests had no ²H. Where water or a CH₃, NH₃ or NH₄ group turns, a measured coupling is an average, and can be far smaller.", "Any hyperfine field from the 4f moments of Sm is left out.", "The remaining notes are on the crystal's structure and ground state.", "Sm is calculated as trivalent, with its 4f electrons held in the core, so their moment and levels are left out. Its PAW file is pslibrary's, regenerated with an added f projector that was set by agreement with VASP.", "Sm's empty 4f level may really lie below the conduction band, and narrow the gap.", "The gap in r²SCAN+rVV10 is usually too narrow, unless a real 4f level lies inside it."], "caution": "Some of these results are doubtful; see the notes after them.", "structure": {"cell": {"a": 6.025, "b": 10.432, "c": 10.996, "alpha": 70.43, "beta": 80, "gamma": 89.15}, "sites": [["Sm", "2i", 0.0071, 0.3723, 0.224], ["H", "2i", 0.029, 0.8981, 0.406], ["H", "2i", 0.076, 1.002, 0.2615], ["H", "2i", 0.1866, 0.6097, 0.4983], ["H", "2i", 0.1775, 0.463, 0.6044], ["H", "2i", 0.1843, 0.2235, 0.6505], ["H", "2i", 0.1654, 0.885, 0.032], ["H", "2i", 0.2239, 0.786, 0.319], ["H", "2i", 0.2816, 0.6601, 0.2752], ["H", "2i", 0.2946, 0.34, 0.4374], ["H", "2i", 0.3406, 0.4441, 0.9096], ["H", "2i", 0.3269, 0.0429, 0.4077], ["H", "2i", 0.4227, 0.2965, 0.632], ["H", "2i", 0.4372, 0.289, 0.3306], ["H", "2i", 0.4504, 0.5146, 0.7635], ["H", "2i", 0.4677, 0.0312, 0.0996], ["C", "2i", 0.1881, 0.6715, 0.0491], ["C", "2i", 0.2589, 0.8647, 0.588], ["C", "2i", 0.2813, 0.8149, 0.0035], ["C", "2i", 0.3463, 0.2244, 0.113], ["C", "2i", 0.3981, 0.9834, 0.4923], ["C", "2i", 0.4845, 0.8612, 0.9323], ["O", "2i", 0.0272, 0.9068, 0.3141], ["O", "2i", 0.0706, 0.8363, 0.5651], ["O", "2i", 0.0941, 0.6321, 0.9745], ["O", "2i", 0.1352, 0.5575, 0.5918], ["O", "2i", 0.1693, 0.1648, 0.1925], ["O", "2i", 0.1941, 0.5978, 0.166], ["O", "2i", 0.2762, 0.3074, 0.6018], ["O", "2i", 0.3071, 0.4765, 0.8207], ["O", "2i", 0.3107, 0.7029, 0.3388], ["O", "2i", 0.323, 0.3546, 0.3422], ["O", "2i", 0.3278, 0.7919, 0.6912], ["O", "2i", 0.3743, 0.3525, 0.0763]], "relaxed_in": "r²SCAN+rVV10", "starting_structure": "a measured one from the Crystallography Open Database"}, "values": {"sites": {"Sm": {"Vzz_1e21_V_per_m2": null}, "H1": {"Vzz_1e21_V_per_m2": 3.18, "asymmetry": 0.12, "isotope": "2H", "quadrupole_coupling_size_MHz": 0.219, "highest_NQR_line_MHz": 0.171}, "H2": {"Vzz_1e21_V_per_m2": 3.16, "asymmetry": 0.12, "isotope": "2H", "quadrupole_coupling_size_MHz": 0.218, "highest_NQR_line_MHz": 0.17}, "H3": {"Vzz_1e21_V_per_m2": 3.21, "asymmetry": 0.15, "isotope": "2H", "quadrupole_coupling_size_MHz": 0.222, "highest_NQR_line_MHz": 0.175}, "H4": {"Vzz_1e21_V_per_m2": 3.21, "asymmetry": 0.13, "isotope": "2H", "quadrupole_coupling_size_MHz": 0.222, "highest_NQR_line_MHz": 0.174}, "H5": {"Vzz_1e21_V_per_m2": 3.49, "asymmetry": 0.12, "isotope": "2H", "quadrupole_coupling_size_MHz": 0.242, "highest_NQR_line_MHz": 0.188}, "H6": {"Vzz_1e21_V_per_m2": 2.84, "asymmetry": 0.05, "isotope": "2H", "quadrupole_coupling_size_MHz": 0.196, "highest_NQR_line_MHz": 0.149}, "H7": {"Vzz_1e21_V_per_m2": 3.15, "asymmetry": 0.12, "isotope": "2H", "quadrupole_coupling_size_MHz": 0.218, "highest_NQR_line_MHz": 0.17}, "H8": {"Vzz_1e21_V_per_m2": 3.19, "asymmetry": 0.13, "isotope": "2H", "quadrupole_coupling_size_MHz": 0.22, "highest_NQR_line_MHz": 0.172}, "H9": {"Vzz_1e21_V_per_m2": 3.02, "asymmetry": 0.11, "isotope": "2H", "quadrupole_coupling_size_MHz": 0.209, "highest_NQR_line_MHz": 0.162}, "H10": {"Vzz_1e21_V_per_m2": 3.57, "asymmetry": 0.12, "isotope": "2H", "quadrupole_coupling_size_MHz": 0.246, "highest_NQR_line_MHz": 0.192}, "H11": {"Vzz_1e21_V_per_m2": 2.76, "asymmetry": 0.05, "isotope": "2H", "quadrupole_coupling_size_MHz": 0.191, "highest_NQR_line_MHz": 0.146}, "H12": {"Vzz_1e21_V_per_m2": 3.08, "asymmetry": 0.13, "isotope": "2H", "quadrupole_coupling_size_MHz": 0.213, "highest_NQR_line_MHz": 0.166}, "H13": {"Vzz_1e21_V_per_m2": 3.17, "asymmetry": 0.12, "isotope": "2H", "quadrupole_coupling_size_MHz": 0.219, "highest_NQR_line_MHz": 0.171}, "H14": {"Vzz_1e21_V_per_m2": 3.63, "asymmetry": 0.11, "isotope": "2H", "quadrupole_coupling_size_MHz": 0.251, "highest_NQR_line_MHz": 0.195}, "H15": {"Vzz_1e21_V_per_m2": 2.85, "asymmetry": 0.07, "isotope": "2H", "quadrupole_coupling_size_MHz": 0.197, "highest_NQR_line_MHz": 0.151}, "C1": {"Vzz_1e21_V_per_m2": 3.83, "asymmetry": 0.28}, "C2": {"Vzz_1e21_V_per_m2": 3.76, "asymmetry": 0.35}, "C3": {"Vzz_1e21_V_per_m2": 3.34, "asymmetry": 0.4}, "C4": {"Vzz_1e21_V_per_m2": 3.78, "asymmetry": 0.39}, "C5": {"Vzz_1e21_V_per_m2": 3.5, "asymmetry": 0.48}, "C6": {"Vzz_1e21_V_per_m2": 2.26, "asymmetry": 0.55}, "O1": {"Vzz_1e21_V_per_m2": -11.7, "asymmetry": 0.87, "Vzz_axis": "at 88° to the line to its nearest atom, an H", "isotope": "17O", "quadrupole_coupling_size_MHz": 7.25, "highest_NQR_line_MHz": 1.96}, "O2": {"Vzz_1e21_V_per_m2": -11.2, "asymmetry": 0.6, "Vzz_axis": "at 89° to its shortest bond (to C)", "isotope": "17O", "quadrupole_coupling_size_MHz": 6.95, "highest_NQR_line_MHz": 1.96}, "O3": {"Vzz_1e21_V_per_m2": -12.1, "asymmetry": 0.66, "Vzz_axis": "at 90° to its shortest bond (to C)", "isotope": "17O", "quadrupole_coupling_size_MHz": 7.51, "highest_NQR_line_MHz": 2.1}, "O4": {"Vzz_1e21_V_per_m2": -13.2, "asymmetry": 0.72, "Vzz_axis": "at 89° to the line to its nearest atom, an H", "isotope": "17O", "quadrupole_coupling_size_MHz": 8.17, "highest_NQR_line_MHz": 2.27}, "O5": {"Vzz_1e21_V_per_m2": -10.9, "asymmetry": 0.76, "Vzz_axis": "at 89° to its shortest bond (to C)", "isotope": "17O", "quadrupole_coupling_size_MHz": 6.75, "highest_NQR_line_MHz": 1.86}, "O6": {"Vzz_1e21_V_per_m2": -10.2, "asymmetry": 0.87, "Vzz_axis": "at 87° to its shortest bond (to C)", "isotope": "17O", "quadrupole_coupling_size_MHz": 6.32, "highest_NQR_line_MHz": 1.71}, "O7": {"Vzz_1e21_V_per_m2": -12.2, "asymmetry": 0.83, "Vzz_axis": "at 89° to the line to its nearest atom, an H", "isotope": "17O", "quadrupole_coupling_size_MHz": 7.53, "highest_NQR_line_MHz": 2.05}, "O8": {"Vzz_1e21_V_per_m2": -13.5, "asymmetry": 0.77, "Vzz_axis": "at 86° to the line to its nearest atom, an H", "isotope": "17O", "quadrupole_coupling_size_MHz": 8.33, "highest_NQR_line_MHz": 2.29}, "O9": {"Vzz_1e21_V_per_m2": -11.8, "asymmetry": 0.83, "Vzz_axis": "at 89° to the line to its nearest atom, an H", "isotope": "17O", "quadrupole_coupling_size_MHz": 7.27, "highest_NQR_line_MHz": 1.98}, "O10": {"Vzz_1e21_V_per_m2": -11.8, "asymmetry": 0.82, "Vzz_axis": "at 88° to the line to its nearest atom, an H", "isotope": "17O", "quadrupole_coupling_size_MHz": 7.29, "highest_NQR_line_MHz": 1.99}, "O11": {"Vzz_1e21_V_per_m2": -11.2, "asymmetry": 0.74, "Vzz_axis": "at 87° to its shortest bond (to C)", "isotope": "17O", "quadrupole_coupling_size_MHz": 6.95, "highest_NQR_line_MHz": 1.92}, "O12": {"Vzz_1e21_V_per_m2": -11.3, "asymmetry": 0.7, "Vzz_axis": "at 86° to its shortest bond (to C)", "isotope": "17O", "quadrupole_coupling_size_MHz": 7.01, "highest_NQR_line_MHz": 1.95}}}, "ground_state": {"method": "r²SCAN+rVV10", "program": "our DFT code", "energy_above_hull_meV_per_atom": 88, "magnetic_order_without_4f_moments": "none"}, "notes_on_the_results": {"notes": ["In 10²¹ V/m², Vzz comes out as +9.58 (asymmetry 0.63) at Sm. That isn't given as a value, since the 4f electrons are frozen as a round shell, which leaves out their own gradient.", "By Löwdin's projections, O4's p orbital along the axis of Vzz holds 1.94 electrons, and the two across it 1.57 each on average; O7's p orbital along the axis of Vzz holds 1.90 electrons, and the two across it 1.58 each on average; O8's p orbital along the axis of Vzz holds 1.92 electrons, and the two across it 1.56 each on average. These counts move charge from anions to cations, so they compare only between sites with like neighbours, and to about 0.03 electron. In our tests such counts followed large changes of a gradient, but not always those of about 10%.", "Where the asymmetry is near 1, Vzz's sign and axis say little.", "The remaining notes are on the crystal's structure and ground state.", "Its volume ends 6% smaller than in the measured structure from which it began. The calculation leaves out thermal and zero-point expansion."]}, "run_times": {"this_property": ["Our DFT code, r²SCAN+rVV10 single point with electric field gradients (68 atoms, 60 k-points): 32 s on 16 vCPUs (AMD EPYC).", "Our DFT code, r²SCAN+rVV10 single point (68 atoms, 60 k-points): 45 s on 16 vCPUs (AMD EPYC).", "Together these used 21 vCPU-minutes."]}}